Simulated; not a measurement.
{"formula": "Mg2TaVO6", "space_group": "R3", "property": "infrared spectrum", "method": {"name": "r²SCAN+U (U = 1 eV on V), from the harmonic vibrations at Γ and the Born charges, with those charges from Berry phases, and with the electronic permittivity in HSE06", "program": "dft", "known_error": "In our tests of r²SCAN on 200 measured infrared and Raman lines of 41 crystals, half of the frequencies were within 1.6% and nine in ten within 7%, soft ones worst, but no intensity was compared with a measurement; none of those tests was on a magnet."}, "notes": ["In our tests HSE06's electronic permittivity was 5% below the measured one in MnO, and 7 to 25% below PBEsol+U's in four oxides.", "By symmetry, the optical modes are 9A + 9E, seen in both Raman and infrared spectra.", "Only a few kinds of bond are examined in naming a mode's motion, so it may also stretch others.", "The magnetic order has less symmetry than the atoms, and the modes are averaged over its domains, so any splitting that it causes is left out.", "The lines are at their harmonic, transverse frequencies. Stability away from Γ wasn't calculated. Intensities are areas, averaged over directions and for a mole of the formula as it's written. A relative one has the largest as 100. Brackets give the direction of the field that is absorbed. Only the main shares of the kinetic energy are given.", "The values leave out spin–orbit coupling.", "The remaining notes are on the crystal's structure and ground state.", "In our tests on oxides, the gap in r²SCAN with a U missed measured ones by 0.5 eV on average, and was about as often too wide as too narrow.", "r²SCAN+U can choose the wrong magnetic order, or give one to a crystal that really has none."], "caution": "Some of these results are doubtful; see the notes after them.", "values": {"infrared_active_lines": 18, "strongest_line_cm-1": 406, "its_intensity_km_per_mol": 1660, "total_intensity_km_per_mol": 11126, "highest_polar_longitudinal_frequency_cm-1": 813, "lines": [{"frequency_cm-1": 194, "symmetry": "A (∥ c)", "relative_intensity": 5, "raman_active": true, "kinetic_energy": "Mg 49%, Ta 31%"}, {"frequency_cm-1": 206, "symmetry": "E (⊥ c)", "relative_intensity": 87, "raman_active": true, "kinetic_energy": "Ta 38%, O 35%, V 17%"}, {"frequency_cm-1": 259, "symmetry": "E (⊥ c)", "relative_intensity": 38, "raman_active": true, "kinetic_energy": "O 60%, Mg 27%"}, {"frequency_cm-1": 271, "symmetry": "A (∥ c)", "relative_intensity": 89, "raman_active": true, "kinetic_energy": "O 57%, V 33%"}, {"frequency_cm-1": 280, "symmetry": "E (⊥ c)", "relative_intensity": 6, "raman_active": true, "kinetic_energy": "O 95%"}, {"frequency_cm-1": 303, "symmetry": "A (∥ c)", "relative_intensity": 24, "raman_active": true, "kinetic_energy": "Mg 70%, O 18%"}, {"frequency_cm-1": 316, "symmetry": "E (⊥ c)", "relative_intensity": 23, "raman_active": true, "kinetic_energy": "Mg 50%, O 24%, V 23%"}, {"frequency_cm-1": 365, "symmetry": "A (∥ c)", "relative_intensity": 2, "raman_active": true, "kinetic_energy": "Mg 44%, O 30%, V 16%"}, {"frequency_cm-1": 370, "symmetry": "E (⊥ c)", "relative_intensity": 34, "raman_active": true, "kinetic_energy": "O 35%, Mg 35%, V 28%"}, {"frequency_cm-1": 406, "symmetry": "E (⊥ c)", "relative_intensity": 100, "raman_active": true, "kinetic_energy": "Mg 49%, O 43%"}, {"frequency_cm-1": 408, "symmetry": "A (∥ c)", "relative_intensity": 0, "raman_active": true, "kinetic_energy": "O 78%"}, {"frequency_cm-1": 445, "symmetry": "A (∥ c)", "relative_intensity": 18, "raman_active": true, "kinetic_energy": "O 89%"}, {"frequency_cm-1": 455, "symmetry": "E (⊥ c)", "relative_intensity": 86, "raman_active": true, "kinetic_energy": "O 89%"}, {"frequency_cm-1": 523, "symmetry": "A (∥ c)", "relative_intensity": 22, "raman_active": true, "kinetic_energy": "O 94%"}, {"frequency_cm-1": 532, "symmetry": "E (⊥ c)", "relative_intensity": 11, "raman_active": true, "kinetic_energy": "O 95%"}, {"frequency_cm-1": 557, "symmetry": "A (∥ c)", "relative_intensity": 56, "raman_active": true, "kinetic_energy": "O 99%", "motion": "stretches Ta–O"}, {"frequency_cm-1": 609, "symmetry": "E (⊥ c)", "relative_intensity": 68, "raman_active": true, "kinetic_energy": "O 97%", "motion": "stretches Ta–O"}, {"frequency_cm-1": 794, "symmetry": "A (∥ c)", "relative_intensity": 2, "raman_active": true, "kinetic_energy": "O 100%", "motion": "stretches Ta–O and V–O"}]}, "structure": {"cell": {"a": 5.14, "c": 13.871}, "sites": [["Mg", "3a", 0, 0, 0], ["Mg", "3a", 0, 0, 0.4962], ["Ta", "3a", 0, 0, 0.207], ["V", "3a", 0, 0, 0.7078], ["O", "9b", 0.0398, 0.3482, 0.2744], ["O", "9b", 0.0426, 0.6855, 0.776]], "relaxed_in": "r²SCAN+U (U = 1 eV on V)", "starting_structure": "a calculated one from the Alexandria database"}, "ground_state": {"method": "r²SCAN+U", "program": "dft", "energy_above_hull_meV_per_atom": 32, "magnetic_order": "antiferromagnetic"}, "notes_on_the_results": {"notes": ["The second strongest line, at 271 cm⁻¹, is 89% as strong as the strongest, so a small error could make them change places.", "The Born charges, as means over directions and each element's atoms, are 2.11 for Mg, 6.66 for Ta, 4.04 for V and −2.49 for O. A line's dipole needn't follow from the mean Born charges, since their principal values run from −4.17 to −1.51 for O."]}, "run_times": {"this_property": ["r²SCAN+U finite-difference Γ-point phonons with their ground state (20 atoms, 80 k-points, spin-polarised): 15 min on 16 vCPUs (AMD EPYC).", "r²SCAN+U single point with Berry-phase polarisation, 61 runs (20 atoms, 144 k-points, spin-polarised): 25 to 57 s each on 16 vCPUs (AMD EPYC), summing to 44 min.", "HSE06 single point (20 atoms, 24 k-points, spin-polarised): 7.2 min on 16 vCPUs (AMD EPYC).", "HSE06 DFPT permittivity and Born charges with their ground state (20 atoms, 24 k-points, further k-points of its own for the field's response, spin-polarised): 5.6 min on 32 vCPUs (AMD EPYC).", "Together these used 21 vCPU-hours."]}}